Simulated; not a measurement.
{"formula": "Nb3Au", "space_group": "Pm-3n", "property": "sound speeds, the Debye temperature, and rough estimates of the thermal conductivity", "method": {"name": "Christoffel's equation for sound, starting from the crystal as relaxed in revPBE+D3", "program": "dft", "run_in": "revPBE+D3", "by_quantity": ["Debye temperature, longitudinal speed of sound, transverse speed of sound: revPBE+D3, from the elastic constants"], "in_general": "The elastic constants, from strained cells in the ground state's own method, give the speeds and the Debye temperature. Cahill's model gives the conductivity of a glass, and Slack's formula a rough one for the crystal, with no scattering calculated and the anharmonicity guessed from Poisson's ratio. In our test on 51 measured crystals, with r²SCAN's elastic constants, Slack's was typically off by a factor of 2.6, either way. The ground state's own program gives the stresses. Our own scripts fit the elastic constants to them, and apply the published formulas."}, "values": {"longitudinal_sound_speed_of_a_polycrystal_in_km/s": 5.15, "shear_sound_speed_of_a_polycrystal_in_km/s": 2.55, "Debye_mean_of_the_sound_speeds_in_km/s": 2.79, "highest_sound_speed_in_any_direction_in_km/s": 5.86, "lowest_sound_speed_in_any_direction_in_km/s": 2.03, "acoustic_impedance_of_a_polycrystal_in_MRayl": 59.9, "Debye_temperature_from_the_elastic_constants_in_K": 323, "least_lattice_thermal_conductivity_at_300_K_by_Cahill's_model_in_W/(m_K)": 0.78, "lattice_thermal_conductivity_at_300_K_by_Slack's_formula_in_W/(m_K)": null}, "structure": {"cell": {"a": 5.14}, "sites": [["Nb", "6c", 0.25, 0, 0.5], ["Au", "2a", 0, 0, 0]], "relaxed_in": "revPBE+D3", "starting_structure": "a measured one from the Crystallography Open Database"}, "notes_on_the_results": {"notes": ["Sound, from the elastic constants by the DFT code's revPBE+D3: in a polycrystal 5.15 km/s lengthwise and 2.55 in shear, from a bulk modulus of 208 GPa, a shear modulus of 75.8 GPa and a density of 11.63 g/cm³. Its acoustic impedance is 59.9 MRayl.", "The three waves' speeds in km/s are 5.86, 2.03 and 2.03 along a. Over all directions they range from 2.03 to 5.86.", "Debye temperature: 323 K, from a mean speed of 2.79 km/s, which is over the single crystal's directions and weights the slowest waves most.", "Cahill's model gives 0.78 W/(m K) at 300 K for the conductivity that its lattice would have as a glass, which is roughly the least that it could have.", "In revPBE+D3 it is a metal, whose electrons carry and scatter heat, so Slack's estimate is left out."]}, "run_times": {"this_calculation": ["revPBE+D3 relaxation in a fixed cell for the elastic constants, 2 runs (8 atoms, 13×13×13 k-mesh): 33 s (5 steps) and 39 s (4 steps) on 16 vCPUs."]}}